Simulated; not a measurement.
{"material": "A free film of cubic P-43m (the rhombohedral R3m phase before any strain) HfO2 with (111) faces, 5 layers of cations thick, at -6% biaxial strain, bare", "series": ["A free film of cubic P-43m (the rhombohedral R3m phase before any strain) HfO2 with (111) faces, 5 layers of cations thick, bare. What changes is the strain.", "A free film of a compound in the phase cubic P-43m (the rhombohedral R3m phase before any strain) with (111) faces, 5 layers of cations thick, at -6% biaxial strain, bare. What changes is the compound."], "method": "Plane-wave PAW DFT in VASP 6.6.1, with static nuclei and a 600 eV cutoff, on a neutral periodic film of Hf20O40 with 14 Å of vacuum and a dipole correction. It was cut from the crystal's r²SCAN+rVV10 structure (indexed on a cell of 5.063, 5.063 and 5.063 Å at 90.0°, 90.0° and 90.0°), with a face of 6.731 × 6.731 Å at 60.0°. Energies are on a 1×2 k-mesh that is shifted off Γ. Levels are on a 2×2 one with Γ, which can miss a band's edge, and so are HSE06's energies, as differences from r²SCAN+rVV10's. One-shot HSE06 is HSE06's energy and levels on r²SCAN+rVV10's orbitals, without self-consistency. There is no vibrational energy, substrate or electrode. The learned potential PET-MAD, with an electrostatic term of ours, relaxed 430 arrangements of a face on 1 cut between the layers of cations, with the inside held, and then 24 whole films. It also relaxed 1 start made from the forms that like films take at another thickness or strain, in a smaller cell or in a like compound. With steps from PET-MAD, r²SCAN+rVV10 relaxed 3 structures, and this is the lowest that keeps the phase. The others ended -2.30 and -2.32 eV from it. No larger cell was searched, and no other phase unless this film or a like one fell into it. It was held to the symmetry that it was cut with. The other functionals' values are single points on that structure and on its crystal's. By our own marks, a film keeps its phase if at most a twentieth of its middle layers' bonds break, as few are new, and as vectors they lie within 0.11 Å of the crystal's on average. A bond that moves by over 1.2 Å counts as broken.", "known_errors": ["r²SCAN+rVV10's bare surface energies, as means over Wulff shapes, against 17 measured on oxides, nearly all by calorimetry on powders: 28% off on average (our mark is 25%), and 7 are too large in size; the changes between them are 79% off (mark 50%), and 37 of 49 go the right way. This missed our marks. The measurements disagree too: monoclinic ZrO2 has 3.45 J/m² by its heat of solution (Radha et al., 2009), and 1.93 by that of adsorbing water (Drazin and Castro, 2015).", "r²SCAN+rVV10's shifts of the outer atoms, against 18 from diffraction on TiO2, Al2O3, MgO and ZnO: 64% off on average (our mark is 40%), and 12 are too large in size; 16 of 18 have the right sign. This missed our marks.", "The crystals' ionisation energies in HSE06, one-shot or self-consistent, against 9 from photoemission on oxides and GaN: 7% off on average (our mark is 10%), and 3 are too large in size; the changes between them are 71% off (mark 50%), and 24 of 27 go the right way. This missed our marks.", "A search with twice the effort, from another seed, found a lower form, by over 0.02 J/m², in 0 of 40 bare films that keep their phase. The largest gain was 0.00 J/m², or 0% of their mean surface energy.", "The records give the forms so found, but a film with no such start may have missed as much.", "In PBEsol, Quantum ESPRESSO's energies for each area differ from VASP's by 1.1% on average, in 82 of our bare films.", "On average over the 348 of our bare HfO2 films that had both, one-shot HSE06 differs from self-consistent HSE06 by 0.3% in the energy for each area, +0.05 eV (+0.6%) in the ionisation energy and +0.13 eV (+2.5%) in the gap.", "Another code, our DFT code, with its own PAW files, puts the polar, antipolar and tetragonal crystals' r²SCAN+rVV10 energies over the monoclinic's within 2.1 meV per cation of VASP's, and within 3.5%."], "doubts": ["Some of these results are doubtful; see the notes after them."], "thickness_at_the_crystal's_density_nm": 1.66, "r²SCAN+rVV10_phase": "Of the 44 bonds that its middle has as cut, it has broken 0, and it has made 0 new. As vectors they lie 0.09 Å from the crystal's. The coordination there is 7.0. So it keeps its phase, but only while its symmetry is held. Without its symmetry, the lowest film that was found lies 2.32 eV a cell (116 meV per cation) lower in r²SCAN+rVV10, at the same lattice. Of the 44 bonds that that one's middle has as cut, it has broken 2, and it has made 1 new. As vectors they lie 0.38 Å from the crystal's. The coordination there is 6.6. So it has left its phase, as it was cut. Of the compound's crystals that we calculated, each turned and strained to fit, the nearest to its middle is tetragonal (P4₂/nmc), with the atoms a root-mean-square 0.21 Å off, and the next is cubic P-43m (the rhombohedral R3m phase before any strain), at 0.28 Å. That is no close fit.", "energies": {"about": "The film's energy over that of its crystal under the same strain, for the area of its two faces, so it's their mean.", "excess_energy_J_per_m2": {"r²SCAN+rVV10": 0.997, "r²SCAN": 0.783, "PBEsol": 0.718, "LDA": 0.873, "one-shot HSE06": 0.666, "spread_as_percent_of_the_main_value": 33}, "the_compound's_usual_phase": "monoclinic (P2₁/c)", "the_film's_energy_over_that_phase's_crystal_meV_per_cation": {"r²SCAN+rVV10": 562.5, "r²SCAN": 530.1, "PBEsol": 481.2, "LDA": 486.8, "one-shot HSE06": 497.2}, "its_own_crystal's_part_of_that_meV_per_cation": {"r²SCAN+rVV10": 318.5, "r²SCAN": 338.3, "PBEsol": 305.3, "LDA": 272.9, "one-shot HSE06": 334.0}}, "r²SCAN+rVV10_stress": {"about": "The film's stress beyond its crystal's, as the mean of its two faces. It's positive where a face would shrink, and x is along the cell's first axis.", "excess_stress_N_per_m": {"xx": 1.69, "yy": 1.68, "xy": -0.02}, "the_crystal's_own_GPa": {"xx": -9.74, "yy": -9.78, "xy": -0.04}}, "r²SCAN+rVV10_polarisation": {"the_crystal's_bound_charge_by_formal_charges": "0.44 e on each face of the cell (18 μC/cm²), positive on the top", "cations'_mean_shift_against_the_anions_along_x_y_and_the_normal_A": {"in_the_crystal": [0.0, 0.0, 0.092], "in_the_film's_middle": [0.0, 0.0, -0.002]}, "about_that_shift": "The film's is the crystal's, plus the mean change in each middle cation's offset from the centre of the 8 anions that are its nearest in the unstrained crystal.", "that_shift_in_the_middle_along_the_crystal's_as_percent_of_it": -2}, "levels_eV": {"the_top's_vacuum_over_the_bottom's": {"r²SCAN+rVV10": -0.32, "r²SCAN": -0.32, "PBEsol": -0.31, "LDA": -0.3}, "about_the_edges": "Against the vacuum beside each face. The film's own edges are its last filled and first empty levels, wherever in the film they lie. The crystal's edges are those of the bulk, placed by the mean potential at the middle layers' cations, so they leave out surface states and confinement.", "the_film's_own_edges": {"r²SCAN+rVV10": {"top": {"ionisation_energy": 7.24, "electron_affinity": 2.79}, "bottom": {"ionisation_energy": 7.56, "electron_affinity": 3.11}, "gap": 4.45}, "one-shot HSE06": {"top": {"ionisation_energy": 7.98, "electron_affinity": 2.31}, "bottom": {"ionisation_energy": 8.3, "electron_affinity": 2.63}, "gap": 5.67}}, "the_crystal's_edges": {"r²SCAN+rVV10": {"top": {"ionisation_energy": 7.62, "electron_affinity": 2.65}, "bottom": {"ionisation_energy": 7.94, "electron_affinity": 2.96}, "gap": 4.97}, "one-shot HSE06": {"top": {"ionisation_energy": 8.36, "electron_affinity": 2.15}, "bottom": {"ionisation_energy": 8.67, "electron_affinity": 2.46}, "gap": 6.21}}}, "r²SCAN+rVV10_structure": {"about": "Coordinations are Hoppe's effective ones, with their weighted bond lengths. An anion's charge is Bader's, with its hydrogens'. A face's anions are those down to 1.2 Å under its outer layer of cations.", "space_group_within_0.05_A": "P3m1", "its_cut_leaves_two_like_faces": false, "the_crystal": {"coordination": 6.8, "bond_A": 2.122, "bader_charge_e": 2.66, "anions": ["4 O on 3 cations at 2.07 Å, -1.30 e", "4 O on 4 cations at 2.18 Å, -1.35 e"]}, "layers_of_cations_from_the_top": {"coordination": [6.5, 7.0, 7.0, 7.0, 6.7], "bond_A": [2.127, 2.125, 2.127, 2.126, 2.142], "bader_charge_e": [2.66, 2.66, 2.66, 2.66, 2.66]}, "spacings_between_them_A": [3.162, 3.247, 3.242, 3.238], "their_changes_from_the_crystal's_percent": [-4.8, -2.2, -2.3, -2.5], "each_face's_anions_and_any_foreign_ones_inside": {"top": ["5 O on 3 cations at 2.12 Å, -1.32 e", "3 O on 4 cations at 2.15 Å, -1.34 e"], "bottom": ["4 O on 3 cations at 2.14 Å, -1.33 e", "4 O on 4 cations at 2.20 Å, -1.33 e"]}, "cell_A": [[6.731, 0.0, 0.0], [3.365, 5.829, 0.0], [0.0, 0.0, 28.8]], "fractional_positions": {"O": "0.0000 0.0000 0.7568; 0.4907 0.4907 0.7529; 0.4907 0.0186 0.7529; 0.0186 0.4907 0.7529; 0.6667 0.6667 0.7035; 0.1556 0.1556 0.6915; 0.1556 0.6888 0.6915; 0.6888 0.1556 0.6915; 0.3333 0.3333 0.6469; 0.8167 0.8167 0.6408; 0.8167 0.3666 0.6408; 0.3666 0.8167 0.6408; 0.0000 0.0000 0.5953; 0.4857 0.4857 0.5808; 0.4857 0.0285 0.5808; 0.0285 0.4857 0.5808; 0.6667 0.6667 0.5337; 0.1494 0.1494 0.5276; 0.1494 0.7012 0.5276; 0.7012 0.1494 0.5276; 0.3333 0.3333 0.4822; 0.8180 0.8180 0.4681; 0.8180 0.3641 0.4681; 0.3641 0.8180 0.4681; 0.0000 0.0000 0.4207; 0.4825 0.4825 0.4152; 0.4825 0.0351 0.4152; 0.0351 0.4825 0.4152; 0.6667 0.6667 0.3702; 0.1522 0.1522 0.3557; 0.1522 0.6957 0.3557; 0.6957 0.1522 0.3557; 0.3333 0.3333 0.3082; 0.8165 0.8165 0.3034; 0.8165 0.3671 0.3034; 0.3671 0.8165 0.3034; 0.0000 0.0000 0.2503; 0.4907 0.4907 0.2432; 0.4907 0.0187 0.2432; 0.0187 0.4907 0.2432", "Hf": "0.3328 0.8336 0.7234; 0.8336 0.3328 0.7234; 0.8336 0.8336 0.7234; 0.3333 0.3333 0.7212; 0.6680 0.1660 0.6159; 0.1660 0.6680 0.6159; 0.1660 0.1660 0.6159; 0.6667 0.6667 0.6047; 0.0040 0.4980 0.5033; 0.4980 0.0040 0.5033; 0.4980 0.4980 0.5033; 0.0000 0.0000 0.4915; 0.3383 0.8309 0.3906; 0.8309 0.3383 0.3906; 0.8309 0.8309 0.3906; 0.3333 0.3333 0.3793; 0.6699 0.1651 0.2794; 0.1650 0.6699 0.2794; 0.1650 0.1651 0.2794; 0.6667 0.6667 0.2632"}}, "notes_on_the_results": {"doubts": ["By formal charges, the crystal's polarisation and any moved ions leave over 11 μC/cm² on each face. So its energy and stress include those of the field and the changed polarisation throughout it, and aren't its faces' own."]}, "run_times": ["a crystal's r²SCAN+rVV10 relaxation in VASP, with steps from PET-MAD, 7 runs (12 atoms): 264 to 1,483 s each on 8 vCPUs (AMD EPYC).", "a search of the faces with the learned potential PET-MAD, 2 runs (60 atoms): 324 to 708 s each on 16 vCPUs (AMD EPYC).", "a film's r²SCAN+rVV10 relaxation in VASP, with steps from PET-MAD, 4 runs (60 atoms): 624 to 2,176 s each on 16 vCPUs (AMD EPYC, Intel Xeon).", "relaxations with the learned potential PET-MAD (60 atoms): 95 s on 8 vCPUs (AMD EPYC).", "a film's single points in VASP, in r²SCAN+rVV10, r²SCAN, PBEsol and the LDA, with Bader's charges by critic2 (60 atoms): 755 s on 16 vCPUs (AMD EPYC).", "a film's one-shot HSE06 single point in VASP, after one in r²SCAN+rVV10 (60 atoms): 941 s on 16 vCPUs (AMD EPYC).", "a crystal's single points in VASP, in r²SCAN+rVV10, r²SCAN, PBEsol and the LDA, with Bader's charges by critic2, 3 runs (12 atoms): 199 to 277 s each on 8 vCPUs (AMD EPYC).", "a crystal's one-shot HSE06 single point in VASP, after one in r²SCAN+rVV10, 4 runs (12 atoms): 135 to 213 s each on 8 vCPUs (AMD EPYC).", "a crystal's r²SCAN+rVV10 relaxation in VASP, with steps from PET-MAD, 3 runs (12 to 24 atoms): 415 to 482 s each on 16 vCPUs (AMD EPYC).", "a crystal's single points in VASP, in r²SCAN+rVV10, r²SCAN, PBEsol and the LDA, with Bader's charges by critic2 (12 atoms): 176 s on 16 vCPUs (AMD EPYC)."]}